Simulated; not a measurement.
{"formula": "Ti2Co3Ir3", "space_group": "Pmmm", "property": "magnetocrystalline anisotropy and orbital moments", "method": {"name": "r²SCAN with spin–orbit coupling, in the projected form, by second variation, summed by tetrahedra", "program": "dft", "known_error": "On 20 ferromagnetic metals in our tests, given their measured structures and orders, it had the measured easy direction for 16 and the anisotropy constant within a factor of two for 10, but another order can reverse its sign. r²SCAN has no unique form for spins that can tilt. On 60 random magnets with small cells, in the DFT code but with smearing, older PAW data and coarser k-meshes, the spin–orbit part in its multicollinear form, which we trust less, differed from the projected form's by a median of 21%, and had the other sign for 6. In the projected form, second variation came within 10% of self-consistent runs for 56 of the 58 of those that had both."}, "notes": ["With so heavy an element, second variation can be a third off a self-consistent result.", "The anisotropy is for 0 K, and includes the dipolar energy. We haven't tested the orbital moments against measurements.", "The remaining notes are on the crystal's structure and ground state.", "r²SCAN puts the magnetic metals Cr, Fe and Co too low in energy beside many of their compounds, so one that has been made can seem unstable, most of all where that element is among its competing phases.", "r²SCAN can give a metal moments that are too large, or that the real one lacks, and can choose the wrong order."], "values": {"anisotropy_constant_MJ_per_m3": 4.08, "anisotropy_energy_meV_per_magnetic_atom": 0.9, "easy_axis": "c", "hard_axis": "a", "direction_is_clear_of_the_k_point_error": true, "orbital_moments_μB": {"spins along c": {"Co1": 0.074, "Co2": 0.087, "Ir1": 0.034}, "spins along b": {"Co1": 0.097, "Co2": 0.08, "Ir1": 0.035}}}, "structure": {"cell": {"a": 3.728, "b": 3.839, "c": 7.375}, "sites": [["Ti", "2q", 0, 0, 0.2502], ["Co", "1b", 0.5, 0, 0], ["Co", "2t", 0.5, 0.5, 0.2471], ["Ir", "1d", 0.5, 0, 0.5], ["Ir", "1e", 0, 0.5, 0], ["Ir", "1g", 0, 0.5, 0.5]], "relaxed_in": "r²SCAN", "starting_structure": "a calculated one from the Alexandria database"}, "ground_state": {"method": "r²SCAN", "program": "dft", "energy_above_hull_meV_per_atom": 82, "magnetic_order": "antiferromagnetic"}, "notes_on_the_results": {"notes": ["In the calculated order, spins are opposed in all of the Co1–Co2 pairs at 2.65 Å and in none of the Co2–Co2 pairs at 3.65 Å. An element's sites are numbered as they come in the structure. The real crystal's pattern can be another.", "Spin–orbit coupling is added to the collinear state by second variation. In r²SCAN the spin moments within atomic spheres are Co1 ±1.63, Co2 ±1.59, Ir1 ±0.07 μB.", "The easiest direction is c. Spins along b cost 0.90 meV per magnetic atom more, and along a, the hardest, 1.19. The barrier between the first two is K = 4.08 MJ/m³, to within about 0.14 from the k-points and how they are summed.", "In meV per magnetic atom, the energy along b less that along c is made of +0.88 from spin–orbit coupling in second variation with smearing, +0.01 from removing the smearing and +0.00 from the dipolar fields between the atoms (without a sample's shape). Half the change in each element's spin–orbit energy is Ti −0.01, Co −0.04, Ir +0.86. That splits what two elements cause together equally between them, and would add up to the first part if second order were exact.", "Orbital moments are means over a site's atoms, projected on orthogonalised (Löwdin) atomic orbitals, in second variation, and positive where parallel to the atom's spin.", "The dipolar part is summed over the spin density of the run without spin–orbit coupling. It leaves out each atom's field on itself, taking an atom to be all the points that lie nearest to it.", "In its projected form, r²SCAN sees the spin density only along the direction that is being tested, so a tilt of the spins away from that direction has no exchange field.", "The finest k-mesh has 2,000 points. The directions' energies are summed on it by tetrahedra, which have no smearing but converge more slowly with the k-mesh. The density, the spin and orbital moments and the elements' shares have a Gaussian smearing of 0.1 eV. The PAW data and the cutoff, of 627 eV, are the defaults of the DFT code."]}, "run_times": {"this_property": ["r²SCAN single point (16 atoms, 250 k-points, spin-polarised): 1.8 min on 8 vCPUs (Intel Xeon).", "NumPy and SciPy, dipolar sum over the spin density: 15 s on 8 vCPUs (Intel Xeon).", "r²SCAN single point with force-theorem magnetic anisotropy, continued from the converged state (16 atoms, 250 k-points, 2,000-point k-mesh for the non-self-consistent bands, spin-polarised): 20 min on 8 vCPUs (Intel Xeon).", "Together these used 2.9 vCPU-hours."]}}